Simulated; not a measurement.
{"formula": "Ca3Fe2(SeO3)6", "space_group": "R-3c", "property": "orbital make-up of the electronic states", "method": {"name": "r²SCAN+U (U = 2.5 eV on Fe), with Löwdin's projections of the states", "program": "our DFT code", "known_error": "In our tests on eleven compounds of Cr to Ni, VASP's U, which acts on other orbitals than our DFT code's, gave the d states 1 to 9 points more of the valence edge, in one made the lowest empty state another band's, and moved the d states' centre up by up to 0.4 eV and the anion's p down by up to 0.6 in the five where those were compared, while another choice of orbitals often changes a share by 10 to 60% of itself."}, "notes": ["Our DFT code projects the states on free atoms' orbitals, made orthogonal by Löwdin's method, and our own script averages over energy, so counts and shares are approximate.", "A shell's centre is the mean energy of the middle 80% of its filled states, over all its element's atoms, and its marks are the means around their 10% and 90% points. Its count includes its share of the bonds, so a formally empty shell has one too.", "What a shell has below the lowest energy that is counted, as in the 2s bands of N, O and F, is left out, so its count can be short.", "Energies are from the valence-band top, and states are counted down to −12 eV. A shell may have gaps between its marks, so its centre is a mean and needn't be a level. Weight in a distant band can pull a mark far out, and the centre too.", "The U lowers the filled states of the shell that it acts on and raises the empty ones, so these figures depend on its size.", "The shares of the highest filled and the lowest empty state are means over any states that are degenerate with them. Those within 0.3 eV can differ, since a flatter band nearby can outweigh that state.", "The rest of the states lies in shells that aren't named, such as most elements' outer s, or in no orbital, as between the atoms. Most metals' empty p shells aren't projected on, so their neighbours' counts and shares take in part of that weight.", "The empty d shell of Ca is projected on for the shares, and not for the counts.", "The d shell of Ca is wide enough to take in part of the neighbours' states, so its weight in the filled states can be too high.", "These states are calculated without spin–orbit coupling, which would split Se 4p.", "The remaining notes are on the crystal's structure and ground state.", "In our tests on oxides, the gap in r²SCAN with a U missed measured ones by 0.5 eV on average, and was about as often too wide as too narrow.", "r²SCAN+U can choose the wrong magnetic order, or give one to a crystal that really has none."], "values": {"filled_shells": {"Fe 3d": {"electrons_per_atom": 5.6, "centre_eV": -5.89, "lower_mark_eV": -7.1, "upper_mark_eV": -1.9}, "Se 4p": {"electrons_per_atom": 2.1, "centre_eV": -4.8, "lower_mark_eV": -6.8, "upper_mark_eV": -1.3}, "O 2p": {"electrons_per_atom": 5.0, "centre_eV": -2.71, "lower_mark_eV": -6.2, "upper_mark_eV": -0.7}}, "shares_within_0.3_eV_of_the_valence_band_top_percent": {"O 2p": 76, "Se 4p": 10, "Fe 3d": 2, "Ca 3d": 1, "the rest": 11}, "shares_within_0.3_eV_of_the_conduction_band_bottom_percent": {"Fe 3d": 89, "O 2p": 7, "Se 4p": 2, "the rest": 1}, "shares_of_the_highest_filled_state_percent": {"O 2p": 75, "Se 4p": 11, "Ca 3d": 1, "Fe 3d": 1, "the rest": 11}, "shares_of_the_lowest_empty_state_percent": {"Fe 3d": 89, "O 2p": 6, "Se 4p": 3, "the rest": 2}}, "structure": {"cell": {"a": 8.537, "c": 39.223}, "sites": [["Ca", "18e", 0.4104, 0, 0.25], ["Fe", "6a", 0, 0, 0.25], ["Fe", "6b", 0, 0, 0], ["Se", "36f", 0.0106, 0.2967, 0.803], ["O", "36f", 0.0612, 0.2295, 0.3913], ["O", "36f", 0.0624, 0.2102, 0.0313], ["O", "36f", 0.0968, 0.221, 0.2192]], "relaxed_in": "r²SCAN+U (U = 2.5 eV on Fe)", "starting_structure": "a calculated one from the Materials Project"}, "ground_state": {"method": "r²SCAN+U", "program": "our DFT code", "energy_above_hull_meV_per_atom": 0, "magnetic_order": "ferrimagnetic"}, "notes_on_the_results": {"notes": ["The remaining notes are on the crystal's structure and ground state.", "Its opposed Fe moments are equal, as in an antiferromagnet, and it counts as ferrimagnetic only because no symmetry relates their sites."]}, "run_times": {"this_property": ["Our DFT code, r²SCAN+U single point with density of states, 2 runs (58 atoms, 4×4×4 k-mesh, 8×8×8 k-mesh for the density of states, spin-polarised): 6.6 min each on 16 vCPUs (AMD EPYC).", "Of these, the runs added for the analysis of the shells (methods run: r²SCAN+U) used 1.8 vCPU-hours.", "Of these, the runs added for the analysis of the band edges (methods run: r²SCAN+U) used 1.8 vCPU-hours.", "A calculation may also rest on runs that weren't added for it."]}}